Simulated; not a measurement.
{"formula": "CaAg2Au4Al", "space_group": "R-3m", "property": "relaxed structure and formation energy", "method": {"name": "r²SCAN", "program": "dft", "known_error": "On alloys and other crystals with few anions or none in our tests, it missed measured formation enthalpies by 0.05 eV per atom and volumes by 1.5% on average. Its competing phases and elements may have used any of our builds. Put on one zero, their energies agreed within 0.13 meV per atom in nine of ten, but about one magnetic run in fifty ended in another state."}, "notes": ["A learned potential took the relaxation's first steps, and DFT finished it. No distortion of lower symmetry was looked for, except any that an order of spins or orbitals brings, so the crystal may be unstable against one.", "The values with spin–orbit coupling rest on a further run, with no atom moved. All the others leave it out.", "The hull is built from a list of measured and predicted phases of these elements, in the same method. Most of those were relaxed by a learned potential and then loosely by DFT, which in a few left the potential's cell as it was.", "In our tests the cohesive energies of 22 transition metals missed by 0.4 eV per atom on average, and a compound carries its elements' errors in proportion.", "The states at the Fermi level are averaged over about 0.1 eV.", "A label such as Au1 counts that element's sites, in the structure's order.", "The formation energy is relative to fcc Ca, fcc Ag, fcc Au and fcc Al.", "Our list of phases has no other structure of this formula, so none was compared."], "structure": {"cell": {"a": 4.722, "c": 22.878}, "sites": [["Ca", "3a", 0, 0, 0], ["Ag", "6c", 0, 0, 0.2582], ["Au", "6c", 0, 0, 0.1354], ["Au", "6c", 0, 0, 0.389], ["Al", "3b", 0, 0, 0.5]], "relaxed_in": "r²SCAN", "before_relaxation": {"source": "a calculated one from the Alexandria database", "space_group": "R-3m", "cell": {"a": 4.775, "c": 23.016}, "sites": [["Ca", "3a", 0, 0, 0], ["Ag", "6c", 0, 0, 0.2585], ["Au", "6c", 0, 0, 0.1355], ["Au", "6c", 0, 0, 0.3885], ["Al", "3b", 0, 0, 0.5]]}}, "values": {"formation_energy_eV_per_atom": -0.355, "energy_above_hull_meV_per_atom": 100, "cohesive_energy_eV_per_atom": 3.49, "band_gap_eV": 0.0, "states_at_fermi_level_per_eV_per_atom": 0.22, "unenhanced_sommerfeld_coefficient_mJ_per_K2_per_mol_of_atoms": 0.53, "density_g_per_cm3": 12.08, "volume_Å3_per_atom": 18.4, "magnetic_order": "none", "formation_energy_with_spin_orbit_eV_per_atom": -0.355, "band_gap_with_spin_orbit_eV": 0.0, "states_at_fermi_level_with_spin_orbit_per_eV_per_atom": 0.23, "dimensions_of_bonding": 3, "is_polar": false, "nearest_neighbours_Å": {"Au–Al": 2.54, "Ag–Au": 2.76, "Ca–Au": 3.01}, "neighbours": {"Ca": "8 Au (6 at 3.01 and 2 at 3.10 Å) and 6 Ag at 3.22 Å", "Ag": "8 Au at 2.76 to 3.06 Å and 3 Ca at 3.22 Å", "Au1": "4 Ag (1 at 2.81 and 3 at 3.06 Å), 3 Al at 2.82 Å, 6 Au (3 at 3.08 and 3 at 3.28 Å) and 1 Ca at 3.10 Å", "Au2": "1 Al at 2.54 Å, 4 Ag (3 at 2.76 and 1 at 2.99 Å), 3 Ca at 3.01 Å and 3 Au at 3.28 Å", "Al": "8 Au (2 at 2.54 and 6 at 2.82 Å) [cube]"}, "shortest_distances_of_other_pairs_Å": {"Ag–Al": 3.44}, "lowest_mixture_of_other_formulas": [{"formula": "Ca2Au9Al3", "space_group": "C2/c", "share_of_atoms": 0.583, "formation_energy_eV_per_atom": -0.598, "structure_is_from": "Alexandria"}, {"formula": "Ag8Au", "space_group": "I4/mmm", "share_of_atoms": 0.225, "formation_energy_eV_per_atom": -0.03, "structure_is_from": "Alexandria"}, {"formula": "CaAu2", "space_group": "Imma", "share_of_atoms": 0.125, "formation_energy_eV_per_atom": -0.763, "structure_is_from": "the Materials Project"}, {"formula": "Ag3Au", "space_group": "Pm-3m", "share_of_atoms": 0.067, "formation_energy_eV_per_atom": -0.059, "structure_is_from": "the Materials Project"}], "energy_above_that_mixture_meV_per_atom": 100}, "notes_on_the_results": {"notes": ["No lower state came from starting with parallel spins."]}, "run_times": {"relaxation_and_ground_state": ["The learned potential PET-MAD, first guess at the structure, which DFT may not use (8 atoms): 11 s on 4 vCPUs (AMD EPYC).", "r²SCAN single point, 5 runs (8 atoms): from 11 s (256 k-points, light settings) to 29 s (784 k-points) on 4 vCPUs (Intel Xeon), summing to 96 s.", "r²SCAN relaxation (8 atoms, 256 k-points, 5 steps): 28 s on 4 vCPUs (Intel Xeon).", "r²SCAN single point with band energies (8 atoms, 338 k-points, bands at 154 k-points): 14 s on 16 vCPUs (Intel Xeon).", "r²SCAN single point with density of states (8 atoms, 108 k-points, 864-point k-mesh for the density of states): 24 s on 4 vCPUs (Intel Xeon).", "r²SCAN+SOC single point with density of states (8 atoms, 108 k-points, 864-point k-mesh for the density of states): 12 s on 16 vCPUs (AMD EPYC).", "Together these used 18 vCPU-minutes."]}}